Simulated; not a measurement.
{"material": "a (110) superlattice of perovskite SrTiO₃ and SrZrO₃, with 2 and 2 planes of cations in turn, stress-free", "wanted": "its permittivity, soft modes and gap, as a capacitor's dielectric", "series": ["a (110) superlattice of perovskite SrTiO₃ and another oxide, with 2 and 2 planes of cations in turn, stress-free: that oxide changes", "a (110) superlattice of perovskite SrTiO₃ and SrZrO₃, stress-free: the number of planes of each changes", "a (hkl) superlattice of perovskite SrTiO₃ and SrZrO₃, with 2 and 2 planes of cations in turn, stress-free: the layers' plane changes"], "method": "Plane-wave PAW DFT in VASP 6.6.1 (a patched build, r10), at 0 K and without spin, in a neutral periodic cell, Sr₁₆Ti₈Zr₈O₄₈. It has a cutoff of 600 eV, mostly the GW potentials, a correction for Pulay stress, and 4 k-points, moved a quarter of a step off Γ. The learned potential PET-MAD searched for distortions from 34 shaken starts, and PBEsol relaxed its lowest 3 minima and went on from the lowest. Each functional relaxed the atoms and the lattice itself, and went on downhill wherever a vibration at Γ was unstable, alone or with a strain, whose stiffness was taken from the learned potential. So only distortions with this cell's period were tried. Force constants are by central differences: along all 237 directions in PBEsol, and along the soft and polar ones (37 in r²SCAN+rVV10 and 34 in the LDA) in the others, with PBEsol's between the rest. Optical permittivities and Born charges are by perturbation theory, which VASP doesn't have for meta-GGAs. So each permittivity that is labelled r²SCAN+rVV10 has that functional's structure and forces, but PBEsol's optical part and Born charges on that structure. For fields of 1 MV/cm, the atoms are relaxed at fixed strain under the field's forces on their zero-field Born charges, with the symmetry that the field leaves. Gaps are on a finer mesh through Γ. A hybrid's is for the r²SCAN+rVV10 structure, as PBEsol's gap there plus the hybrid's change from it on a coarse mesh. The dielectric-dependent hybrid is PBE0 with its share of exact exchange set to 1 over PBEsol's mean optical permittivity there.", "definitions": "Permittivities are relative and at fixed strain, for one domain with classical ions at 0 K, and have no part from moving walls, hopping defects or carriers. a, b and c are the conventional axes of the ideal perovskite structure, as this cell deforms them. Where it shears them, values along a, b and c are along the three perpendicular directions that lie nearest to them. A mean is a third of the trace. A numerical range is for every force constant being 0.1 eV/Å² stiffer or softer, and a permittivity is given as over a value where a direction that carries a dipole is too flat to resolve. The permittivity between two fields is the change in electric displacement over the change in field, each applied to the relaxed cell. An axis's soft mode is the lowest transverse vibration that gives at least a tenth of the ions' permittivity along it, or else the one that gives most. Where several give about a tenth, a slight change in the forces can change which that is. A negative frequency is an imaginary one. A polar distortion is one that allows a polarisation which the ions on their ideal sites wouldn't, and may be only a dopant's off-centring. Shifts are from the nearest ideal sites, less the anions' mean shift. Their polarisation has no part from the electrons, and includes that of the atoms that move around a dopant or vacancy, which isn't ferroelectricity. Space groups hold within 0.012 Å, and coordinations are Hoppe's effective ones. A cell's framework is the bonds of the cations on Ti's sites, up to 1.3 times each one's mean length. The cell counts as its phase while it keeps most of the ideal framework's bonds, gains few others, and keeps roughly its shape, so it may be tilted, distorted, or rebuilt around a dopant.", "known_errors": ["Against measurements, where the first method is judged by marks that were set beforehand. In these checks alone, a cell with any polar distortion counts as having a 1/ε of 0, since none of the measured crystals is ferroelectric.", "1/ε of titanates and KTaO₃ at room temperature, in r²SCAN+rVV10, PBEsol and the LDA: 5 values are off by a mean 46%, 61% and 32%, or with signs −43%, −61% and −12% (mark 20%). That misses. Scored again afterwards, with each polar cell's own permittivity: 5 values are off by a mean 36%, 42% and 32%, or with signs −33%, −41% and −12%.", "1/ε of rutile, titanates and BaZrO₃ under 50 K, in r²SCAN+rVV10, PBEsol and the LDA: 6 values are off by a mean 32%, 49% and 31%, or with signs −27%, −49% and −2.7% (mark 20%). That misses.", "1/ε between undoped oxides or their axes, in r²SCAN+rVV10, PBEsol and the LDA: 20 changes are off by 23%, 24% and 26% of their mean size (mark 50%); the sign is right in 20, 20 and 20 of 20 (mark 80%). That passes. Scored again afterwards, with each polar cell's own permittivity: 20 changes are off by 24%, 26% and 26% of their mean size; the sign is right in 20, 19 and 20 of 20.", "Whether a crystal, alloy or strained film is ferroelectric when cold, in r²SCAN+rVV10, PBEsol and the LDA: it's right in 17, 15 and 17 of 19 (mark 80%). That passes.", "SrTiO₃'s permittivity between ±1 MV/cm at room temperature, from a fit that is probably extrapolated, and which of two directions in rutile a field lowers more, in r²SCAN+rVV10, PBEsol and the LDA: 1 value is off by 39%, 54% and 17%, or with signs 39%, 54% and 17% (mark 30%); the sign is right in 1, 1 and 1 of 1 (mark 100%). That misses.", "Undoped oxides' soft modes at room temperature, in r²SCAN+rVV10, PBEsol and the LDA: 11 values are off by a mean 17%, 27% and 15%, or with signs −14%, −27% and −9% (mark 15%). That misses.", "Undoped oxides' lattice constants at room temperature, in r²SCAN+rVV10, PBEsol and the LDA: 12 values are off by a mean 0.2%, 0.3% and 1.2%, or with signs −0.2%, −0.3% and −1.2% (mark 0.5%). That passes.", "Undoped oxides' optical permittivity, which for the first method is PBEsol's on its structure, in r²SCAN+rVV10, PBEsol and the LDA: 7 values are off by a mean 15%, 16% and 15%, or with signs 15%, 16% and 15% (mark 10%). That misses.", "Undoped oxides' gaps, mostly optical ones, in HSE06, the dielectric-dependent hybrid, r²SCAN+rVV10, PBEsol and the LDA: 18 values are off by a mean 8%, 6%, 29%, 42% and 40%, or with signs −2.6%, 3.0%, −29%, −42% and −40% (mark 10%); 11 changes are off by 38%, 20%, 38%, 48% and 43% of their mean size (mark 50%); the sign is right in 10, 11, 10, 9 and 10 of 11 (mark 80%). That passes.", "No superlattice has a check against measurements.", "Undoped SrTiO₃ is slightly ferroelectric here in r²SCAN+rVV10 and PBEsol, but not in the LDA, so a change that undoes this can raise its permittivity. The real crystal isn't polar even when cold, because of its ions' quantum motion, which is left out here.", "A ferroelectric cell's permittivity is that of one frozen domain. So a dopant or strain that makes it more polar can lower it here, and yet raise it at room temperature, by bringing the Curie point nearer. No such permittivity has a check against measurements.", "A finer k-mesh moved a soft mode's force constant by up to 0.1 eV/Å² in rutile, anatase and SrTiO₃, which is about 3% of a permittivity of 100, and 30% of one of 1,000. Equivalent axes can differ by as much. Four cases were repeated whole on finer meshes, which moved their gaps by under 1%.", "In the first 63 repeats in Quantum ESPRESSO, with other potentials, PBEsol's 1/ε differed by a median 3%. Soft crystals differed more: KTaO₃'s permittivity was about 330 here and 2,500 there, and BaO's 109 and 75.", "The learned potential slightly favours polar forms. Of the first 135 cells that were searched again from another seed, two ended lower, by 1 and 4 meV per formula unit. "], "doubts": ["Some of these results are doubtful; see the notes after them."], "static_permittivity_normal_to_the_layers": {"r²SCAN+rVV10": 71.6, "PBEsol": 82.9}, "static_permittivity_along_a_b_c": {"r²SCAN+rVV10": [66.3, 66.3, 29.8], "PBEsol": [75.5, 75.5, 31.7]}, "mean_static_permittivity": {"r²SCAN+rVV10": 54.1, "PBEsol": 60.9}, "principal_static_permittivities": {"r²SCAN+rVV10": [29.8, 61.0, 71.6], "PBEsol": [31.7, 68.0, 82.9]}, "optical_permittivity_along_a_b_c": {"PBEsol on the r²SCAN+rVV10 structure": [5.26, 5.26, 4.96], "PBEsol": [5.26, 5.26, 4.95]}, "normal to the layers": {"static_permittivity's_numerical_range": {"r²SCAN+rVV10": [67.0, 78.3], "PBEsol": [76.4, 92.6]}, "permittivity_between_fields_of_±1_MV_per_cm": {"r²SCAN+rVV10": 70.3, "PBEsol": 80.9}, "polarisation_gained_in_each_field_uC_per_cm2": {"r²SCAN+rVV10": [6.13, 6.13], "PBEsol": [7.07, 7.07]}, "energy_stored_in_each_field_J_per_cm3": {"r²SCAN+rVV10": [3.04, 3.04], "PBEsol": [3.48, 3.48]}}, "soft_mode_along_a_b_c_per_cm": {"r²SCAN+rVV10": [178, 178, 147], "PBEsol": [64, 64, 140]}, "its_share_of_the_ions'_permittivity": {"r²SCAN+rVV10": [0.16, 0.16, 0.14], "PBEsol": [0.14]}, "the_cell's_lowest_and_highest_optical_vibration_per_cm": {"PBEsol": [64, 807]}, "gap_eV": {"r²SCAN+rVV10": 3.08, "PBEsol": 2.68, "HSE06": 4.24, "dielectric-dependent hybrid": 4.47}, "dielectric-dependent_hybrid's_share_of_exact_exchange": 0.194, "space_group": {"r²SCAN+rVV10": "Pc, with a polar distortion", "PBEsol": "Pc, with a polar distortion", "LDA": "Pc, with a polar distortion"}, "a_b_c_A": {"r²SCAN+rVV10": [3.995, 3.995, 4.047], "PBEsol": [3.985, 3.985, 4.04]}, "angles_deg": {"r²SCAN+rVV10": [90.0, 90.0, 90.0], "PBEsol": [90.0, 90.0, 90.0]}, "volume_per_formula_unit_A3": {"r²SCAN+rVV10": 64.57, "PBEsol": 64.16}, "mean_polar_shift_of_Ti_along_a_b_c_A": {"r²SCAN+rVV10": [0.008, -0.008, 0.154], "PBEsol": [0.007, -0.007, 0.158]}, "polarisation_of_the_ions'_shifts_by_formal_charges_uC_per_cm2": {"r²SCAN+rVV10": 12.7, "PBEsol": 13.2}, "mean_angle_at_the_anions_that_join_octahedra_deg": {"r²SCAN+rVV10": 161.6, "PBEsol": 160.7}, "what_explains_them_in_r²SCAN+rVV10": {"by_element": {"Sr": {"mean_bond_A": 2.704, "shortest_bond_A": 2.481, "coordination": 9.3, "largest_shift_A": 0.27, "mean_PBEsol_born_charge_along_a_b_c_e": [2.51, 2.51, 2.52]}, "Ti": {"mean_bond_A": 1.947, "shortest_bond_A": 1.84, "coordination": 5.4, "largest_shift_A": 0.17, "mean_PBEsol_born_charge_along_a_b_c_e": [6.34, 6.34, 5.44]}, "Zr": {"mean_bond_A": 2.078, "shortest_bond_A": 2.056, "coordination": 6.0, "largest_shift_A": 0.06, "mean_PBEsol_born_charge_along_a_b_c_e": [6.37, 6.37, 6.0]}, "O": {"largest_shift_A": 0.44, "mean_PBEsol_born_charge_along_a_b_c_e": [-2.96, -2.96, -2.75]}}, "framework's_bonds": {"ideal": 96, "lost": 0, "new": 0}, "valence_edge": {"over_the_mean_potential_at_the_oxygen_cores_eV": 121.89, "elements'_shares": {"O": 0.96}}, "conduction_edge": {"over_the_mean_potential_at_the_oxygen_cores_eV": 124.97, "elements'_shares": {"Ti": 0.81, "Zr": 0.11, "O": 0.05}}}, "changes": {"from": "perovskite SrTiO₃, stress-free", "1000 over the mean static permittivity": {"r²SCAN+rVV10": 17.0, "PBEsol": 13.3, "methods_agree_on_the_sign": "yes"}, "the gap, in eV": {"r²SCAN+rVV10": 0.7, "PBEsol": 0.56, "HSE06": 0.75, "dielectric-dependent hybrid": 1.05, "methods_agree_on_the_sign": "yes"}}, "r²SCAN+rVV10_structure": {"cell_A": [[0.003, -0.003, 8.093], [7.989, 7.989, 0.0], [-7.989, 7.989, -0.005]], "fractional_positions": {"Sr": "0.0080 0.0040 0.4988; 0.5070 0.0134 0.5009; 0.0070 0.2366 0.7509; 0.5080 0.2460 0.7488; 0.0080 0.0040 0.9988; 0.5070 0.0134 0.0009; 0.0070 0.2366 0.2509; 0.5080 0.2460 0.2488; 0.0017 0.4764 0.4960; 0.5012 0.4985 0.5042; 0.0012 0.7515 0.7542; 0.5017 0.7736 0.7460; 0.0017 0.4764 0.9960; 0.5012 0.4985 0.0042; 0.0012 0.7515 0.2542; 0.5017 0.7736 0.2460", "Ti": "0.2650 0.0056 0.7507; 0.7651 0.0039 0.7475; 0.2650 0.0056 0.2507; 0.7651 0.0039 0.2475; 0.2651 0.2461 0.4975; 0.7650 0.2444 0.5007; 0.2651 0.2461 0.9975; 0.7650 0.2444 0.0007", "Zr": "0.2499 0.4966 0.7507; 0.7502 0.4957 0.7504; 0.2499 0.4966 0.2507; 0.7502 0.4957 0.2504; 0.2502 0.7543 0.5004; 0.7499 0.7534 0.5007; 0.2502 0.7543 0.0004; 0.7499 0.7534 0.0007", "O": "0.9905 0.0064 0.7265; 0.4903 0.0076 0.7740; 0.2238 0.1168 0.8825; 0.7651 0.1149 0.8830; 0.9905 0.0064 0.2265; 0.4903 0.0076 0.2740; 0.9903 0.2424 0.5240; 0.2651 0.1351 0.6330; 0.2238 0.1168 0.3825; 0.4905 0.2436 0.4765; 0.7238 0.1332 0.6325; 0.7651 0.1149 0.3830; 0.9991 0.4986 0.7144; 0.2138 0.3567 0.8711; 0.2719 0.3780 0.6087; 0.4991 0.4814 0.7844; 0.7804 0.3545 0.8687; 0.7208 0.3767 0.6080; 0.2059 0.6123 0.8894; 0.7913 0.6109 0.8900; 0.9903 0.2424 0.0240; 0.2651 0.1351 0.1330; 0.4905 0.2436 0.9765; 0.7238 0.1332 0.1325; 0.9991 0.4986 0.2144; 0.2138 0.3567 0.3711; 0.2719 0.3780 0.1087; 0.4991 0.4814 0.2844; 0.7804 0.3545 0.3687; 0.7208 0.3767 0.1080; 0.9991 0.7686 0.5344; 0.2913 0.6391 0.6400; 0.2059 0.6123 0.3894; 0.4991 0.7514 0.4644; 0.7059 0.6377 0.6394; 0.7913 0.6109 0.3900; 0.2208 0.8733 0.8580; 0.2804 0.8955 0.6187; 0.7719 0.8720 0.8587; 0.7138 0.8933 0.6211; 0.9991 0.7686 0.0344; 0.2913 0.6391 0.1400; 0.4991 0.7514 0.9644; 0.7059 0.6377 0.1394; 0.2208 0.8733 0.3580; 0.2804 0.8955 0.1187; 0.7719 0.8720 0.3587; 0.7138 0.8933 0.1211"}}, "notes_on_the_results": {"doubts": ["In r²SCAN+rVV10, PBEsol and the LDA the cell is polar, so its permittivity may be a frozen ferroelectric's, and far from that at room temperature."]}, "run_times": ["a search with the learned potential PET-MAD, 3 runs (20 to 80 atoms): 70 to 369 s each on 16 vCPUs (AMD EPYC, Intel Xeon).", "PBEsol relaxation in VASP, 5 runs (80 atoms): 700 to 1,959 s each on 32 vCPUs (AMD EPYC, Intel Xeon).", "PBEsol forces on displaced atoms in VASP, 16 runs (80 atoms): 2,141 to 5,666 s each on 32 vCPUs (AMD EPYC, Intel Xeon).", "r²SCAN+rVV10 relaxation in VASP, 2 runs (80 atoms): 1,861 to 3,970 s each on 32 vCPUs (Intel Xeon).", "PBEsol permittivity and Born charges by perturbation theory in VASP, 2 runs (80 atoms): 14,970 to 25,385 s each on 32 vCPUs (AMD EPYC).", "r²SCAN+rVV10 forces on displaced atoms in VASP, 15 runs (80 atoms): 1,322 to 2,234 s each on 32 vCPUs (AMD EPYC, Intel Xeon).", "r²SCAN+rVV10 relaxation under constant forces in VASP (80 atoms): 7,114 s on 32 vCPUs (Intel Xeon).", "r²SCAN+rVV10 levels on a fine mesh in VASP (80 atoms): 1,926 s on 32 vCPUs (AMD EPYC).", "PBEsol relaxation under constant forces in VASP, 2 runs (80 atoms): 1,436 to 1,938 s each on 32 vCPUs (AMD EPYC, Intel Xeon).", "PBEsol levels on a fine mesh in VASP, 2 runs (80 atoms): 1,174 to 1,453 s each on 32 vCPUs (AMD EPYC).", "LDA relaxation in VASP (80 atoms): 1,060 s on 32 vCPUs (AMD EPYC).", "LDA forces on displaced atoms in VASP, 4 runs (80 atoms): 1,340 to 2,632 s each on 32 vCPUs (AMD EPYC).", "LDA permittivity and Born charges by perturbation theory in VASP (80 atoms): 23,704 s on 32 vCPUs (AMD EPYC).", "LDA relaxation under constant forces in VASP, 2 runs (80 atoms): 915 to 1,605 s each on 32 vCPUs (AMD EPYC).", "LDA levels on a fine mesh in VASP (80 atoms): 1,841 s on 32 vCPUs (Intel Xeon).", "HSE06 single point in VASP, 3 runs (20 to 80 atoms): 371 to 2,789 s each on 32 vCPUs (AMD EPYC).", "dielectric-dependent hybrid single point in VASP (80 atoms): 1,871 s on 32 vCPUs (Intel Xeon).", "PBEsol relaxation in VASP, 4 runs (20 atoms): 110 to 316 s each on 16 vCPUs (AMD EPYC).", "PBEsol forces on displaced atoms in VASP, 4 runs (20 atoms): 511 to 1,289 s each on 16 vCPUs (AMD EPYC, Intel Xeon).", "r²SCAN+rVV10 relaxation in VASP, 3 runs (20 atoms): 293 to 1,237 s each on 16 vCPUs (AMD EPYC).", "PBEsol permittivity and Born charges by perturbation theory in VASP, 2 runs (20 atoms): 721 to 1,308 s each on 16 vCPUs (AMD EPYC).", "r²SCAN+rVV10 forces on displaced atoms in VASP, 5 runs (20 atoms): 593 to 840 s each on 16 vCPUs (AMD EPYC, Intel Xeon).", "LDA relaxation in VASP, 2 runs (20 atoms): 265 to 856 s each on 16 vCPUs (AMD EPYC).", "LDA forces on displaced atoms in VASP, 4 runs (20 atoms): 135 to 689 s each on 16 vCPUs (AMD EPYC).", "PBEsol levels on a fine mesh in VASP, 2 runs (20 atoms): 176 to 223 s each on 16 vCPUs (AMD EPYC)."]}